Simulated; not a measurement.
{"formula": "AgTiF5", "space_group": "Immm", "property": "Bader charges", "method": {"name": "r²SCAN, with Bader's analysis of the density", "program": "our DFT code", "known_error": "In our tests on over 100 crystals, our DFT code's and VASP's mean charges of an element differed by 0.01 e in the median, and by about 0.3 e at most, in perchlorates, where our DFT code's match a calculation with all the electrons."}, "notes": ["A Bader charge is not an oxidation state: in a salt it's usually smaller, and in an alloy it also counts how the atoms share the space.", "Our own script averages the atoms' charges, and gives any maximum of the density on a bond between two like atoms of a non-metal or metalloid to those atoms.", "The remaining notes are on the crystal's structure and ground state.", "r²SCAN puts Cu's and Ag's filled d levels too high, so such a compound's gap is typically 1 to 2 eV too narrow, and can close."], "values": {"mean_charges_e": {"Ag": 0.88, "Ti": 2.54, "F": -0.68}, "mean_basin_volumes_Å3": {"Ag": 20.2, "Ti": 6.6, "F": 15.7}}, "structure": {"cell": {"a": 3.897, "b": 6.775, "c": 8.36}, "sites": [["Ag", "2a", 0, 0, 0], ["Ti", "2c", 0.5, 0.5, 0], ["F", "2d", 0.5, 0, 0.5], ["F", "4h", 0, 0.274, 0.5], ["F", "4i", 0, 0, 0.281]], "relaxed_in": "r²SCAN", "starting_structure": "a calculated one from the Alexandria database"}, "ground_state": {"method": "r²SCAN", "program": "our DFT code", "energy_above_hull_meV_per_atom": 5, "magnetic_order": "none"}, "notes_on_the_results": {"notes": ["The basins leave out 5% of the cell, where the density is under 0.001 electrons per bohr³."]}, "run_times": {"this_property": ["Our DFT code, r²SCAN single point with Bader charges (7 atoms, 360 k-points): 11 s on 4 vCPUs (AMD EPYC)."]}}